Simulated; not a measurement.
{"formula": "TaMoC", "space_group": "C2/m", "property": "optical response and colour of a metal", "method": {"name": "r²SCAN", "program": "dft", "known_error": "In our tests on 21 metals, its reflectance near 633 nm missed the measured one by 4 percentage points in the median, but by 19 to 28 in copper, TiN and AuAl₂, and in an earlier test by 38 in VN."}, "notes": ["The spectrum is that of independent particles, without local fields or spin–orbit coupling. The free electrons' damping isn't calculated, but taken as 0.1 eV. The transitions between bands are smeared by 0.1 eV, and their lifetimes, which would smooth peaks and dips, are left out.", "A reflectance is a flat surface's at normal incidence, and the colour is that of its mirror reflection in daylight. They and ε are means over polarisations. The film is free-standing and has that mean ε, and the sunlight is AM1.5G. The sphere is far smaller than the wavelength, and a value for a range is a mean over photon energy.", "The lowest plasmon is taken as the first energy at which ε₁ rises through zero with an ε₂ under 2, or under 5 if that zero is sharp. The strongest peak of energy loss can lie far higher. Over 8 eV ε₁ often grazes zero, so the plasmon can be many eV wide, and another zero could have counted. Its energy hasn't been tested against measurement."], "caution": "The crystal's structure or ground state is in some doubt; see the notes after the results.", "structure": {"cell": {"a": 10.866, "b": 3.084, "c": 5.364, "beta": 118.59}, "sites": [["Ta", "4i", 0.1188, 0, 0.2951], ["Mo", "4i", 0.3681, 0, 0.1965], ["C", "4i", 0.2516, 0, 0.7461]], "relaxed_in": "r²SCAN", "starting_structure": "a calculated one from the Alexandria database"}, "values": {"unscreened_plasma_energy_of_free_electrons_eV": 4.59, "least_unscreened_plasma_energy_over_polarisations_eV": 4.13, "polarisation_of_plasmon_and_onset": "in the direction in which the crystal conducts best", "lowest_plasmon_eV": 23.51, "interband_onset_eV": null, "reflectance_percent": {"450 nm": 49, "550 nm": 52, "633 nm": 54, "650 nm": 55}, "permittivity_at_633_nm": {"ε1": 2.9, "ε2": 24}, "interband_ε2": {"0.5 eV": 44, "0.75 eV": 40, "1 eV": 29, "1.25 eV": 32, "1.5 eV": 31, "2 eV": 23, "3 eV": 20, "5 eV": 14}, "colour_CIELAB": {"L*": 77, "a*": 1, "b*": 4, "C*": 4}, "sunlight_absorbed_by_an_opaque_piece_percent": 43, "daylight_through_a_10_nm_film_percent": 21, "width_of_hyperbolic_range_eV": 0.0, "absorption_of_a_small_sphere_in_water_um2_per_um3": {"400 to 700 nm": 12, "700 to 1350 nm": 4.2}, "mean_interband_ε2_from_800_to_2500_nm": 34}, "ground_state": {"method": "r²SCAN", "program": "dft", "energy_above_hull_meV_per_atom": 54, "magnetic_order": "none"}, "notes_on_the_results": {"notes": ["The free electrons' plasma energy is 4.59 eV (5.2 at 54° from a, 4.4 at 25° from c and 4.1 along b). The plasmon is given for light polarised in the direction in which the crystal conducts best. That polarisation's ε₁ first rises through zero at 1.93 eV, but with an ε₂ of 17 that is too damped to count as a plasmon. The lowest zero that is sharp, or has little loss, is the plasmon at 23.51 eV.", "For light polarised in the direction in which the crystal conducts best, the ε₂ of the transitions between bands is already over 1 at 0.3 eV, the lowest energy that is looked at, so no onset is given. A clear window, in which it stays under 1 just above the plasmon, is looked for only where the plasmon lies under 5 eV.", "At 633 nm, depending on the polarisation, the reflectance runs from 51 to 59%, a contrast of 8 points.", "The absorption of a small sphere of it in water has no strong, clear peak between 0.5 and 5 eV, but rises to 38 μm² per μm³ by 5 eV. The sphere's plasmon needs ε₁ near −3.5 and a small ε₂.", "From 0.74 eV to 1.95 eV, ε₁ is negative for one polarisation and positive for another, and that is the widest of several such stretches. But to count as hyperbolic it has to be larger in size than ε₂ in both, and no such range is 0.05 eV wide. Within that stretch it comes nearest at 1.04 eV, where ε is −22 + 36i at 52° from a and 16 + 27i along b.", "The remaining notes are on the crystal's structure and ground state.", "Another structure of this formula, one built by analogy with a form of TaMoN, in space group P4/nmm, lies 50 meV per atom below the crystal."]}, "run_times": {"this_property": ["r²SCAN single point with independent-particle optics (6 atoms, 768 k-points, 46 empty bands): 46 min on 4 vCPUs (AMD EPYC)."]}}